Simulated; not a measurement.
{"formula": "La2AgAu3Ge4", "space_group": "P-4m2", "property": "Mössbauer parameters", "of": {"nucleus": "197Au"}, "method": {"name": "r²SCAN", "program": "dft", "known_error": "Those of linear gold(I) were 11 to 38% too small, and those of square-planar gold(III) up to 1.9 mm/s off, most of all where the measured one is near zero."}, "notes": ["Spin–orbit coupling is left out, which can move the gradients at and beside Au. In our tests it moved some heavy elements' by next to nothing, and Bi's in Bi₂Se₃ by over half.", "The line was fitted to shifts from −1.47 to +2.45 mm/s, so one outside that range may be further off."], "values": {"sites": {"Au1": {"isomer_shift_mm_per_s": null, "quadrupole_splitting_mm_per_s": -0.98, "Vzz_1e21_V_per_m2": -9.27, "asymmetry": 0, "Vzz_axis": "along c"}, "Au2": {"isomer_shift_mm_per_s": null, "quadrupole_splitting_mm_per_s": -0.49, "Vzz_1e21_V_per_m2": -4.59, "asymmetry": 0.01, "Vzz_axis": "along c (towards a neighbouring Ge)"}}}, "structure": {"cell": {"a": 4.479, "c": 10.512}, "sites": [["La", "2g", 0, 0.5, 0.2511], ["Ag", "1a", 0, 0, 0], ["Au", "1b", 0.5, 0.5, 0], ["Au", "2g", 0, 0.5, 0.6266], ["Ge", "1c", 0.5, 0.5, 0.5], ["Ge", "1d", 0, 0, 0.5], ["Ge", "2g", 0, 0.5, 0.8658]], "relaxed_in": "r²SCAN", "starting_structure": "a calculated one from the Alexandria database"}, "ground_state": {"method": "r²SCAN", "program": "dft", "energy_above_hull_meV_per_atom": 10, "magnetic_order": "none"}, "notes_on_the_results": {"notes": ["The parameters are for atoms at rest. Velocities are for the γ ray of 77.3 keV. The splitting has the sign of eQVzz, for the ground level's tabulated quadrupole moment Q of +547 mb (Stone, IAEA, INDC(NDS)-0833, 2021). A site's number counts its element's sites in the structure's order.", "At Au1 the isomer shift comes out as +2.24 mm/s.", "At Au2 the isomer shift comes out as +3.60 mm/s.", "By Löwdin's projections in the DFT code, Au1's d orbitals hold 9.59 electrons, and dxy + dx²−y² − (dxz + dyz)/2 − dz² is +0.03, with z along the axis of Vzz; Au2's d orbitals hold 9.50 electrons, and dxy + dx²−y² − (dxz + dyz)/2 − dz² is +0.01, with z along the axis of Vzz. These counts move charge from anions to cations, so they compare only between sites with like neighbours, and to about 0.03 electron. A positive imbalance makes Vzz more positive, but uneven p orbitals, which aren't counted, often outweigh it.", "The isomer shift is against a source in Pt, from the density at the nucleus by a straight line that is fitted to the measured shifts of 12 sites. It misses those by nearly a fifth of their range, so the shift isn't given as a value."]}, "run_times": {"this_property": ["r²SCAN single point with electric field gradients (10 atoms, 1,960 k-points): 4.4 min on 4 vCPUs (Intel Xeon).", "r²SCAN single point with electric field gradients on a coarser k-mesh as a check (10 atoms, 864 k-points): 70 s on 4 vCPUs (Intel Xeon).", "r²SCAN single point (10 atoms, 432 k-points): 53 s on 4 vCPUs (AMD EPYC).", "Together these used 26 vCPU-minutes."]}}